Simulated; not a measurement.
{"formula": "UCl3·6H2O", "space_group": "P2/c", "property": "magnetic ground state among collinear orders", "method": {"name": "r²SCAN+rVV10", "program": "dft", "known_error": "On compounds of Ce, Yb and the actinides in our tests, it told rightly whether a magnet has a net moment or is an antiferromagnet in 29 of 41, and gave moments to 30 of 43 that have no magnetic order. Its competing phases and elements may have used any of our builds. Put on one zero, their energies agreed within 0.13 meV per atom in nine of ten, but about one magnetic run in fifty ended in another state."}, "notes": ["The moments are spins alone, and a site's is that within a sphere whose radius is about 0.4 of its atom's shortest bond.", "The values with spin–orbit coupling rest on a further run, with no atom moved and the spins started along c. All the others leave it out. A small change in an actinide's spin doesn't show that the coupling matters little.", "A partly filled 5f shell has several states in r²SCAN, and a calculation can end in one that is up to 0.1 eV per atom above the lowest, with another gap and another ranking of the magnetic orders.", "The moments on uranium are the spins alone, without the orbital moment, which opposes the spin and is usually as large or larger. The real moments on uranium, and their order, may be quite different, or they may vanish.", "r²SCAN puts the filled 5f levels of uranium too high and the empty ones too low, so the real gap may be much wider than r²SCAN's, as it was by 1.5 to 2 eV in our tests of three dioxides.", "With spin–orbit coupling a gap in r²SCAN+rVV10 is usually too narrow, so it needn't be nearer the real one than the gap without."], "caution": "Some of these results are doubtful; see the notes after them.", "values": {"magnetic_order": "ferromagnetic", "kind_of_order_is_decided_in_this_method": false, "net_moment_μB_per_formula_unit": 3.0, "magnetisation_T": 0.14, "site_moments_μB": {"U": 2.54}, "with_spin_orbit": {"sizes_of_spin_moments_μB": {"U": 2.44}, "net_spin_moment_μB_per_formula_unit": 2.9}, "without_it_on_the_same_k_points": {"sizes_of_spin_moments_μB": {"U": 2.54}, "net_spin_moment_μB_per_formula_unit": 3.0}, "list_of_orders": [{"order": "spins opposed in half of the U–U pairs at 6.35 Å, none at 6.53 Å and half at 6.74 Å", "energy_meV_per_magnetic_atom": -2.8}, {"order": "spins opposed in half of the U–U pairs at 6.35 Å, all at 6.53 Å and half at 6.74 Å", "energy_meV_per_magnetic_atom": -2.7}, {"order": "parallel spins", "energy_meV_per_magnetic_atom": 0}, {"order": "spins opposed in all of the U–U pairs at 6.35 Å, none at 6.53 Å and none at 6.74 Å", "energy_meV_per_magnetic_atom": 0.1}]}, "structure": {"cell": {"a": 7.989, "b": 6.53, "c": 12.103, "beta": 127.49}, "sites": [["U", "2e", 0, 0.1484, 0.25], ["O", "4g", 0.0592, 0.4264, 0.1396], ["O", "4g", 0.2715, 0.0455, 0.2187], ["O", "4g", 0.3391, 0.3052, 0.4438], ["H", "4g", 0.0271, 0.4488, 0.8918], ["H", "4g", 0.2004, 0.4723, 0.1755], ["H", "4g", 0.2594, 0.091, 0.1369], ["H", "4g", 0.337, 0.0893, 0.7413], ["H", "4g", 0.378, 0.3442, 0.5347], ["H", "4g", 0.4719, 0.2634, 0.4626], ["Cl", "2f", 0.5, 0.62, 0.25], ["Cl", "4g", 0.2094, 0.1804, 0.9479]], "relaxed_in": "r²SCAN+rVV10", "starting_structure": "a calculated one from the Materials Project"}, "ground_state": {"method": "r²SCAN+rVV10", "program": "dft", "energy_above_hull_meV_per_atom": 3}, "notes_on_the_results": {"notes": ["By their coarse meshes of k-points, the list's energies can be several meV off.", "The magnetic order is undecided, since the lowest states are too close to rank with confidence. One of them has opposed spins and no net moment, and the values are for another.", "This is the lowest state found from 11 collinear starts. The list's distances and energies, per U, are from rougher runs with fewer k-points, on the structure relaxed from parallel spins. With the full k-points, and relaxed only where that promised a gain, the best other state lies 0.1 meV per U higher. The list leaves out further states, from +0.1 up."]}}